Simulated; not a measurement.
{"formula": "Ag5Br4Cl2", "space_group": "C2/m", "property": "relaxed structure and formation energy", "method": {"name": "r²SCAN+rVV10", "program": "dft", "known_error": "On layered crystals in our tests, it missed measured formation enthalpies by 0.08 eV per atom and volumes by 1.9% on average. Its competing phases and elements may have used any of our builds. Put on one zero, their energies agreed within 0.13 meV per atom in nine of ten, but about one magnetic run in fifty ended in another state."}, "notes": ["The hull is built from a list of measured and predicted phases of these elements, in the same method. Most of those were relaxed by a learned potential and then loosely by DFT, which in a few left the potential's cell as it was.", "In our tests the cohesive energies of 22 transition metals missed by 0.4 eV per atom on average, and a compound carries its elements' errors in proportion.", "The states at the Fermi level are averaged over about 0.1 eV.", "A label such as Ag1 counts that element's sites, in the structure's order.", "The formation energy is relative to fcc Ag, solid Br₂ and Cl₂ molecules.", "Our list of phases has no other structure of this formula, so none was compared."], "caution": "Some of these results are doubtful; see the notes after them.", "values": {"formation_energy_eV_per_atom": -0.449, "energy_above_hull_meV_per_atom": 52, "cohesive_energy_eV_per_atom": 2.67, "band_gap_eV": 0.0, "states_at_fermi_level_per_eV_per_atom": 0.62, "unenhanced_sommerfeld_coefficient_mJ_per_K2_per_mol_of_atoms": 1.47, "density_g_per_cm3": 5.6, "volume_Å3_per_atom": 25.07, "magnetic_order": "none", "dimensions_of_bonding": 2, "is_polar": false, "nearest_neighbours_Å": {"Ag–Br": 2.6, "Ag–Cl": 2.71}, "neighbours": {"Ag1": "6 Cl (4 at 2.71 and 2 at 2.83 Å) [AgCl₆ octahedron, angles 84 to 96°]", "Ag2": "4 Br (2 at 2.60, 1 at 2.62 and 1 at 2.72 Å) [AgBr₄, with angles of 99, 100, 101 and 125°]", "Ag3": "3 Br (2 at 2.71 and 1 at 2.85 Å) and 3 Cl (2 at 2.75 and 1 at 3.00 Å) [AgBr₃Cl₃ octahedron, uneven bonds, angles 86 to 95°]", "Br1": "4 Ag (1 at 2.62, 2 at 2.71 and 1 at 2.85 Å)", "Br2": "3 Ag (2 at 2.60 and 1 at 2.72 Å)", "Cl": "6 Ag at 2.71 to 3.00 Å"}, "shortest_distances_of_other_pairs_Å": {"Ag–Ag": 3.74}, "lowest_mixture_of_other_formulas": [{"formula": "Ag5Br5Cl", "space_group": "C2/m", "share_of_atoms": 0.8, "formation_energy_eV_per_atom": -0.46, "structure_is_from": "Alexandria"}, {"formula": "Ag5Cl6", "space_group": "C2/m", "share_of_atoms": 0.2, "formation_energy_eV_per_atom": -0.666, "structure_is_from": "Alexandria"}], "energy_above_that_mixture_meV_per_atom": 52}, "structure": {"cell": {"a": 7.201, "b": 3.965, "c": 19.322, "beta": 88.59}, "sites": [["Ag", "2a", 0, 0, 0], ["Ag", "4i", 0.1655, 0, 0.6392], ["Ag", "4i", 0.2972, 0, 0.1563], ["Br", "4i", 0.0478, 0, 0.7684], ["Br", "4i", 0.169, 0, 0.4233], ["Cl", "4i", 0.3435, 0, 0.9256]], "relaxed_in": "r²SCAN+rVV10", "before_relaxation": {"source": "a calculated one from the Alexandria database", "space_group": "C2/m", "cell": {"a": 7.72, "b": 4.011, "c": 19.994, "beta": 90.27}, "sites": [["Ag", "2a", 0, 0, 0], ["Ag", "4i", 0.1077, 0, 0.6399], ["Ag", "4i", 0.24, 0, 0.1601], ["Br", "4i", 0.0849, 0, 0.7759], ["Br", "4i", 0.2115, 0, 0.4103], ["Cl", "4i", 0.3557, 0, 0.9289]]}}, "notes_on_the_results": {"notes": ["DFT reaches this structure both by itself and after a learned potential has taken the relaxation's first steps. No distortion of lower symmetry was looked for, except any that an order of spins or orbitals brings, so the crystal may be unstable against one.", "The crystal's relaxation moved far from the starting structure.", "Through its 6 Cl, Ag1 shares edges with 12 Ag, and corners with 6 Ag (Ag–Cl–Ag 176 to 179°). Through its 4 Br, Ag2 shares corners with 9 Ag (Ag–Br–Ag 100 to 138°). Through its 3 Br and 3 Cl, Ag3 shares edges with 9 Ag, and corners with 6 Ag (Ag–Br/Cl–Ag 113 to 179°).", "The strongest bonds, judged by their lengths, form layers, and the shortest contact between those is Br–Br at 3.77 Å.", "No lower state came from starting with parallel or opposed spins.", "By the formula's charges, there are holes on its Ag or its anions, which r²SCAN+rVV10 may spread too far. So the real crystal may have moments or a gap, as most other salts with such holes do in our calculations."]}, "run_times": {"relaxation_and_ground_state": ["The learned potential PET-MAD, first guess at the structure, which DFT may not use (11 atoms): 23 s on 4 vCPUs (AMD EPYC).", "r²SCAN+rVV10 single point, 5 runs (11 atoms): from 13 s (80 k-points, light settings) to 23 s (36 k-points, spin-polarised) on 4 vCPUs (Intel Xeon), summing to 84 s.", "r²SCAN+rVV10 single point, 14 runs (spin-polarised, light settings): from 5 s (11 atoms, 80 k-points) to 34 s (22 atoms, 40 k-points) on 16 vCPUs, summing to 3.6 min.", "r²SCAN+rVV10 relaxation, 4 runs (11 atoms): from 12 s (60 k-points, 2 steps) to 23 s (150 k-points, 11 steps) on 16 vCPUs, summing to 66 s.", "r²SCAN+rVV10 single point with band energies (11 atoms, 160 k-points, bands at 250 k-points): 37 s on 16 vCPUs (AMD EPYC).", "Together these used 92 vCPU-minutes."]}}